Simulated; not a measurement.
{"formula": "LaPdGa2Al", "space_group": "I-4m2", "property": "electric field gradients and quadrupole couplings", "method": {"name": "r²SCAN", "program": "our DFT code", "known_error": "In our tests on 74 crystals, 83 quadrupole couplings of various elements lay typically 10% from the measured ones, and within 25% four times in five, though small ones can be far off."}, "notes": ["The gradients are for atoms at rest. Vzz is the tensor's principal value of largest size. A coupling is the size of eQVzz/h, for the isotope's tabulated quadrupole moment Q (Stone, IAEA, INDC(NDS)-0833, 2021).", "The gradient at Pd is what is left of large parts that cancel. In our repeats of gradients over 0.3 × 10²¹ V/m² that passed our other checks, our DFT code's and VASP's sizes differed by over a quarter at 3 of 36 sites of Pd and 12 of 55 of Pt."], "caution": "Some of these results are doubtful; see the notes after them.", "values": {"sites": {"La": {"Vzz_1e21_V_per_m2": 3.46, "asymmetry": 0.0, "isotope": "139La", "quadrupole_coupling_size_MHz": 17.2, "highest_NQR_line_MHz": 3.69}, "Pd": {"Vzz_1e21_V_per_m2": -2.44, "asymmetry": 0.0, "isotope": "105Pd", "quadrupole_coupling_size_MHz": 38.9, "highest_NQR_line_MHz": 11.7}, "Ga": {"Vzz_1e21_V_per_m2": 2.07, "asymmetry": 0.19, "isotope": "69Ga", "quadrupole_coupling_size_MHz": 8.54, "highest_NQR_line_MHz": 4.3}, "Al": {"Vzz_1e21_V_per_m2": -1.09, "asymmetry": 0.0, "Vzz_axis": "along c", "isotope": "27Al", "quadrupole_coupling_size_MHz": 3.86, "highest_NQR_line_MHz": 1.16}}}, "structure": {"cell": {"a": 4.247, "c": 10.929}, "sites": [["La", "2a", 0, 0, 0], ["Pd", "2c", 0, 0.5, 0.25], ["Ga", "4e", 0, 0, 0.384], ["Al", "2d", 0, 0.5, 0.75]], "relaxed_in": "r²SCAN", "starting_structure": "a calculated one from the Alexandria database"}, "ground_state": {"method": "r²SCAN", "program": "our DFT code", "energy_above_hull_meV_per_atom": 89, "magnetic_order": "none"}, "notes_on_the_results": {"notes": ["By Löwdin's projections, Al's p orbital along the axis of Vzz holds 0.73 electrons, and the two across it 0.70 each on average. These counts move charge from anions to cations, so they compare only between sites with like neighbours, and to about 0.03 electron. In our tests an imbalance of under 0.2 electron followed the gradient poorly.", "At La, Pd and Ga, a coarser mesh of k-points may change the gradient by up to a quarter, or by 0.04 × 10²¹ V/m² where it is small."]}, "run_times": {"this_property": ["Our DFT code, r²SCAN single point with electric field gradients, 2 runs (5 atoms): 32 s (1,944 k-points) and 41 s (4,000 k-points) on 4 vCPUs (AMD EPYC).", "Our DFT code, r²SCAN single point (5 atoms, 864 k-points): 17 s on 4 vCPUs (AMD EPYC).", "Together these used 6.0 vCPU-minutes."]}}